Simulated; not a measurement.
{"formula": "Hf7ZrO16", "space_group": "I-4m2", "property": "Seebeck coefficient against doping and temperature", "of": {"carriers": "holes"}, "method": {"name": "Boltzmann equation at a constant relaxation time, on r²SCAN's bands with spin–orbit coupling", "program": "The DFT code and BoltzTraP2 26.3.1"}, "notes": ["BoltzTraP2 interpolated the bands from 125 k-points that symmetry leaves distinct, and misses further points near the edges by about 4 meV.", "Each mass is that of one parabolic band with as many holes and the same conductivity or Seebeck coefficient.", "The values without an axis are for grains of all orientations side by side.", "While one sign of carrier conducts, the coefficient depends on how the relaxation time changes with energy, and not on its length. The second set of values has scattering in proportion to the density of states, which in doped crystals missed measurements by more, nearly always falling short, and sometimes had the wrong sign.", "Doping only moves the Fermi level in the static crystal's bands, which is crude at 10²¹ per cm³. Phonon drag and polarons are left out, and whether the crystal can be so doped or so heated isn't calculated.", "The remaining notes are on the crystal's structure and ground state.", "The gap in r²SCAN is typically 20 to 30% too narrow, by our tests."], "caution": "Some of these results are doubtful; see the notes after them.", "values": {"net_doping_per_cm3": [1e+18, 1e+19, 1e+20, 1e+21], "seebeck_coefficient_microvolt_per_K": {"300 K": [782, 584, 387, 199], "600 K": [863, 665, 466, 270], "900 K": [901, 703, 505, 307]}, "seebeck_coefficient_with_scattering_by_density_of_states_microvolt_per_K": {"300 K": [680, 482, 290, 139], "600 K": [813, 615, 418, 231], "900 K": [870, 672, 474, 280]}, "seebeck_coefficient_by_axis_microvolt_per_K": {"a": {"300 K": [768, 570, 374, 193], "600 K": [864, 666, 468, 273], "900 K": [905, 706, 508, 311]}, "c": {"300 K": [800, 601, 403, 207], "600 K": [862, 664, 465, 268], "900 K": [898, 699, 501, 303]}}, "conductivity_over_relaxation_time_1e18_per_ohm_m_s": {"300 K": [0.013, 0.13, 1.3, 12], "600 K": [0.011, 0.11, 1.1, 10], "900 K": [0.0095, 0.095, 0.94, 9.3]}, "conductivity_over_relaxation_time_by_axis_1e18_per_ohm_m_s": {"a": {"300 K": [0.011, 0.11, 1.1, 9.9], "600 K": [0.0087, 0.086, 0.86, 8.4], "900 K": [0.0077, 0.077, 0.77, 7.5]}, "c": {"300 K": [0.018, 0.18, 1.8, 18], "600 K": [0.015, 0.15, 1.5, 15], "900 K": [0.013, 0.13, 1.3, 13]}}, "fermi_level_below_the_valence_band_top_eV": {"300 K": [-0.16, -0.1, -0.04, 0.03], "600 K": [-0.39, -0.27, -0.15, -0.03], "900 K": [-0.64, -0.46, -0.28, -0.1]}, "conductivity_mass_in_electron_masses": {"300 K": [2.1, 2.1, 2.1, 2.3], "600 K": [2.6, 2.6, 2.6, 2.7], "900 K": [3.0, 3.0, 3.0, 3.0]}, "seebeck_mass_in_electron_masses": {"300 K": [9.3, 9.4, 9.4, 9.6], "600 K": [8.7, 8.7, 8.7, 8.6], "900 K": [7.8, 7.9, 7.8, 7.8]}, "highest_power_factor_over_relaxation_time_1e10_W_per_m_K2_s": {"300 K": 49, "600 K": 77, "900 K": 88}, "doping_at_that_power_factor_per_cm3": {"300 K": 1e+21, "600 K": 1e+21, "900 K": 1e+21}, "seebeck_coefficient_at_that_power_factor_microvolt_per_K": {"300 K": 199, "600 K": 270, "900 K": 307}, "gap_of_these_bands_eV": 5.1}, "structure": {"cell": {"a": 7.16, "c": 10.412}, "sites": [["Hf", "2a", 0, 0, 0], ["Hf", "4f", 0, 0.5, 0.0005], ["Hf", "8h", 0.2501, 0.7501, 0.25], ["Zr", "2b", 0, 0, 0.5], ["O", "8i", 0.2484, 0, 0.152], ["O", "8i", 0.2504, 0, 0.9021], ["O", "8i", 0.2503, 0, 0.6521], ["O", "8i", 0.2515, 0, 0.4013]], "relaxed_in": "r²SCAN", "starting_structure": "an ordered model of a disordered alloy, made by putting other elements into a structure from the Materials Project or the Crystallography Open Database and relaxing it with the learned potential PET-OMat"}, "ground_state": {"method": "r²SCAN", "program": "dft", "energy_above_hull_meV_per_atom": 45, "magnetic_order": "none"}, "notes_on_the_results": {"notes": ["The bands have a gap of 5.10 eV, against a gap of 5.10 eV without spin–orbit coupling.", "Within 0.3 eV of their top, the valence bands have maxima at the zone-boundary point k = (0, 0, 1) (one valley, shared by 2 bands), at the zone-boundary point k = (0.5, 0.5, 0) (2 valleys, shared by 2 bands, 0.02 eV lower), at the zone-boundary point k = (0, 0, 1) (one valley, shared by 2 bands, 0.03 eV lower), at a point near k = (0.14, 0, 1) (one valley, with one spin, 0.11 eV lower) and further off at other points. Here k is in the reciprocal axes of the conventional cell. Valleys with a barrier of under 15 meV between them count as one. Where the coupling parts the spins, a valley that is named for a point may lie beside it.", "The highest power factor is sought among the dopings of 10¹⁷ to 10²¹ per cm³ that give the coefficient the carriers' own sign, and leave the Fermi level within 0.5 eV of the gap. At 300, 600 and 900 K it is still rising at one of those limits."], "on_the_method": {"known_error": "In our only tests with gaps over 1 eV in r²SCAN, on three oxides and TiCoSb, whose gaps reach 2.2 eV, it fell short of all 14 measured coefficients, typically by a third."}}, "run_times": {"this_property": ["r²SCAN+SOC single point with band energies, 3 runs (24 atoms, 75 k-points): from 46 s (bands at 21 k-points) to 2.4 min (bands at 114 k-points) on 16 vCPUs (AMD EPYC), summing to 4.0 min.", "BoltzTraP2, band interpolation and Boltzmann transport (24 atoms, 60 bands, 125 irreducible k-points): 9 s on 4 vCPUs (AMD EPYC).", "BoltzTraP2, band interpolation and search for valleys (24 atoms, 60 bands, 125 irreducible k-points): 3 s on 4 vCPUs (AMD EPYC).", "Together these used 65 vCPU-minutes."]}}